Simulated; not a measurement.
{"formula": "NdMoO4Br", "space_group": "P-1", "property": "elastic stiffness", "method": {"name": "r²SCAN, from the stresses under strains of about 1% with the atoms relaxed, at 0 K", "program": "our DFT code", "known_error": "In our tests of r²SCAN on semiconductors and insulators without moments, the bulk modulus was typically 6% from the measured one (167 crystals), and the shear modulus 4%, mostly too high (57)."}, "notes": ["The constants are the independent ones, in Voigt's notation, with x along a and y in the plane of a and b.", "The first three moduli are a polycrystal's, as Hill's means of Reuss's and Voigt's bounds, and they give the sound speeds and the Debye temperature. The hydrostatic bulk modulus is a single crystal's, in the limit of zero pressure. The minimum conductivity is Cahill's estimate of what vibrations alone would carry in the same solid fully disordered, at high temperature, and isn't the crystal's.", "An elastically stable crystal can still have unstable vibrations.", "With 4f held in the core, any softening from those electrons' order or their response to a strain is left out. In our tests on 19 such crystals of trivalent lanthanides, eight of them elements, the bulk modulus was typically 4% from the measured one.", "The remaining notes are on the crystal's structure and ground state.", "Nd is calculated as trivalent, with its 4f electrons held in the core, so their moment and levels are left out. Its PAW file is pslibrary's, regenerated with an added f projector that was set by agreement with VASP.", "The gap in r²SCAN is usually too narrow, but the 4f levels that are left out, above all Pr's and Tb's, can really lie inside a wide gap, and make the real one narrower still."], "caution": "Some of these results are doubtful; see the notes after them.", "structure": {"cell": {"a": 6.975, "b": 7.435, "c": 11.295, "alpha": 106.49, "beta": 106.85, "gamma": 92.25}, "sites": [["Nd", "2i", 0.1032, 0.3577, 0.2319], ["Nd", "2i", 0.1428, 0.1256, 0.731], ["Mo", "2i", 0.2343, 0.8191, 0.1341], ["Mo", "2i", 0.2745, 0.5895, 0.6314], ["O", "2i", 0.109, 0.021, 0.1794], ["O", "2i", 0.1246, 0.6628, 0.1994], ["O", "2i", 0.1635, 0.7932, 0.6972], ["O", "2i", 0.1761, 0.7326, 0.9652], ["O", "2i", 0.1815, 0.509, 0.4612], ["O", "2i", 0.19, 0.4295, 0.7025], ["O", "2i", 0.4629, 0.3683, 0.3218], ["O", "2i", 0.4957, 0.8685, 0.2066], ["Br", "2i", 0.2449, 0.0338, 0.4827], ["Br", "2i", 0.3056, 0.288, 0.0196]], "relaxed_in": "r²SCAN", "starting_structure": "a calculated one from the Materials Project"}, "values": {"bulk_modulus_GPa": 54.1, "shear_modulus_GPa": 20.5, "young_modulus_GPa": 54.6, "poisson_ratio": 0.33, "elastically_stable": true, "elastic_constants_GPa": {"C11": 113, "C12": 27.8, "C13": 43.5, "C22": 131, "C23": 21.9, "C33": 108, "C44": 8.3, "C55": 26.4, "C66": 10.5, "C14": 4.6, "C15": 4.1, "C16": -7.4, "C24": 5.8, "C25": -1.5, "C26": -4.4, "C34": 9.8, "C35": 4.1, "C36": -7.5, "C45": -0.6, "C46": 0.7, "C56": 1.4}, "density_g_per_cm3": 4.79, "hydrostatic_bulk_modulus_GPa": 48.4, "bulk_modulus_bounds_GPa": [48.4, 59.8], "shear_modulus_bounds_GPa": [14.7, 26.3], "universal_anisotropy_index": 4.2, "bulk_over_shear_modulus": 2.64, "young_moduli_along_x_y_z_GPa": [90.3, 120, 79.2], "linear_compressibilities_along_x_y_z_per_TPa": [5.89, 6.28, 8.47], "longitudinal_sound_speed_km_per_s": 4.12, "transverse_sound_speed_km_per_s": 2.07, "mean_sound_speed_km_per_s": 2.32, "debye_temperature_K": 259, "minimum_lattice_thermal_conductivity_W_per_m_K": 0.64}, "ground_state": {"method": "r²SCAN", "program": "our DFT code", "energy_above_hull_meV_per_atom": 0, "magnetic_order_without_4f_moments": "none"}, "notes_on_the_results": {"notes": ["The crystal is so anisotropic that its polycrystal's shear modulus, and what follows from that, is only a rough guide."]}, "run_times": {"this_property": ["Our DFT code, r²SCAN relaxation in a fixed cell for the elastic constants, 13 runs (28 atoms, 48 k-points): from 29 s (4 steps) to 75 s (7 steps) on 16 vCPUs (AMD EPYC), summing to 12 min."]}}